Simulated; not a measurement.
{"formula": "SrLaCuTe3", "space_group": "Pnma", "property": "Bader charges", "method": {"name": "r²SCAN+rVV10, with Bader's analysis of the density", "program": "our DFT code", "known_error": "In our tests on over 100 crystals, our DFT code's and VASP's mean charges of an element differed by 0.01 e in the median, and by about 0.3 e at most, in perchlorates, where our DFT code's match a calculation with all the electrons."}, "notes": ["Sites are numbered by element in the order of the structure's list, and are given only where an element's atoms differ by 0.05 e or more.", "A Bader charge is not an oxidation state: in a salt it's usually smaller, and in an alloy it also counts how the atoms share the space.", "Our own script averages the atoms' charges, and gives any maximum of the density on a bond between two like atoms of a non-metal or metalloid to those atoms.", "The values leave out spin–orbit coupling.", "The remaining notes are on the crystal's structure and ground state.", "r²SCAN+rVV10 puts Cu's and Ag's filled d levels too high, so such a compound's gap is typically 0.6 to 1.1 eV too narrow, and can close.", "With spin–orbit coupling a gap in r²SCAN+rVV10 is usually too narrow, so it needn't be nearer the real one than the gap without."], "caution": "The crystal's structure or ground state is in some doubt; see the notes after the results.", "values": {"mean_charges_e": {"Sr": 1.5, "La": 1.71, "Cu": 0.14, "Te": -1.12}, "charges_of_unlike_sites_e": {"Te1": -1.09, "Te2": -1.09, "Te3": -1.17}, "mean_basin_volumes_Å3": {"Sr": 20.8, "La": 22.8, "Cu": 16.9, "Te": 43.0}}, "structure": {"cell": {"a": 11.88, "b": 4.427, "c": 14.418}, "sites": [["Sr", "4c", 0.2165, 0.25, -0.0004], ["La", "4c", 0.4812, 0.25, 0.2375], ["Cu", "4c", 0.2639, 0.25, 0.7201], ["Te", "4c", 0.102, 0.25, 0.5962], ["Te", "4c", 0.2376, 0.25, 0.3274], ["Te", "4c", 0.4458, 0.25, 0.6129]], "relaxed_in": "r²SCAN+rVV10", "starting_structure": "a calculated one from the Open Quantum Materials Database"}, "ground_state": {"method": "r²SCAN+rVV10", "program": "our DFT code", "energy_above_hull_meV_per_atom": 37, "magnetic_order": "none"}, "notes_on_the_results": {"notes": ["The remaining notes are on the crystal's structure and ground state.", "The ground state's band edges weren't searched for again with spin–orbit coupling, so its gap with that may be too wide."]}, "run_times": {"this_property": ["Our DFT code, r²SCAN+rVV10 single point with Bader charges (24 atoms, 60 k-points): 47 s on 16 vCPUs (Intel Xeon)."]}}